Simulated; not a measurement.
{"formula": "ZrCo3", "space_group": "R-3m", "property": "electric field gradients and quadrupole couplings", "method": {"name": "r²SCAN", "program": "dft", "known_error": "In our tests on 74 crystals, none a known magnet or with a U, 83 quadrupole couplings lay typically 10% from the measured ones, but small ones can be far off, and in four salts with nearly degenerate d orbitals Fe's Mössbauer splittings were mostly 1.6 to 3 times too large."}, "notes": ["The gradients are for atoms at rest. Vzz is the tensor's principal value of largest size. A coupling is the size of eQVzz/h, for the isotope's tabulated quadrupole moment Q (Stone, IAEA, INDC(NDS)-0833, 2021). A site's number counts its element's sites in the structure's order.", "The gradients are those of the magnetic state, whose order, uneven filling of the orbitals or slight distortion can give a site a gradient or an asymmetry that the structure's symmetry forbids. Where it makes a site's atoms differ, the largest is given. An NQR line leaves out the hyperfine field of that order, which would split it.", "The remaining notes are on the crystal's structure and ground state.", "r²SCAN puts the magnetic metals Cr, Fe and Co too low in energy beside many of their compounds, so one that has been made can seem unstable, most of all where that element is among its competing phases.", "r²SCAN can give a metal moments that are too large, or that the real one lacks, and can choose the wrong order."], "caution": "Some of these results are doubtful; see the notes after them.", "structure": {"cell": {"a": 4.833, "c": 23.769}, "sites": [["Zr", "3a", 0, 0, 0], ["Zr", "6c", 0, 0, 0.1401], ["Co", "3b", 0, 0, 0.5], ["Co", "6c", 0, 0, 0.3308], ["Co", "18h", 0.1682, 0.8318, 0.2502]], "relaxed_in": "r²SCAN", "starting_structure": "a calculated one from the Alexandria database"}, "values": {"sites": {"Zr1": {"Vzz_1e21_V_per_m2": 7.44, "asymmetry": 0.0, "isotope": "91Zr", "quadrupole_coupling_size_MHz": 31.6, "highest_NQR_line_MHz": 9.49}, "Zr2": {"Vzz_1e21_V_per_m2": 1.64, "asymmetry": 0.0, "isotope": "91Zr", "quadrupole_coupling_size_MHz": 6.98, "highest_NQR_line_MHz": 2.09}, "Co1": {"Vzz_1e21_V_per_m2": -6.19, "asymmetry": 0.0, "Vzz_axis": "along c", "isotope": "59Co", "quadrupole_coupling_size_MHz": 62.9, "highest_NQR_line_MHz": 13.5}, "Co2": {"Vzz_1e21_V_per_m2": -2.66, "asymmetry": 0.0, "Vzz_axis": "along c", "isotope": "59Co", "quadrupole_coupling_size_MHz": 27.0, "highest_NQR_line_MHz": 5.79}, "Co3": {"Vzz_1e21_V_per_m2": -5.17, "asymmetry": 0.61, "Vzz_axis": "at 44° to its shortest bond (to Co)", "isotope": "59Co", "quadrupole_coupling_size_MHz": 52.5, "highest_NQR_line_MHz": 10.8}}}, "ground_state": {"method": "r²SCAN", "program": "dft", "energy_above_hull_meV_per_atom": 49, "magnetic_order": "ferromagnetic"}, "notes_on_the_results": {"notes": ["By Löwdin's projections, Co1's d orbitals hold 7.78 electrons, and dxy + dx²−y² − (dxz + dyz)/2 − dz² is −0.03, with z along the axis of Vzz; Co2's d orbitals hold 7.78 electrons, and dxy + dx²−y² − (dxz + dyz)/2 − dz² is +0.06, with z along the axis of Vzz; Co3's d orbitals hold 7.79 electrons, and dxy + dx²−y² − (dxz + dyz)/2 − dz² is −0.02, with z along the axis of Vzz. These counts move charge from anions to cations, so they compare only between sites with like neighbours, and to about 0.03 electron. A positive imbalance makes Vzz more positive, but uneven p orbitals, which aren't counted, often outweigh it.", "At Zr1 and Zr2, a coarser mesh of k-points may change the gradient by up to a quarter, or by 0.04 × 10²¹ V/m² where it is small."]}, "run_times": {"this_property": ["r²SCAN single point with electric field gradients, 2 runs (12 atoms, spin-polarised): 35 s (500 k-points) and 60 s (1,323 k-points) on 16 vCPUs (AMD EPYC).", "r²SCAN single point (12 atoms, 784 k-points, spin-polarised): 47 s on 16 vCPUs (AMD EPYC).", "Together these used 38 vCPU-minutes."]}}